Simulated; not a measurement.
{"formula": "Mg2B", "space_group": "R-3m", "property": "Bader charges", "method": {"name": "r²SCAN, with Bader's analysis of an all-electron density by linearised augmented plane waves (LAPW), on the structure that was relaxed by PAW", "program": "The DFT code, after a first analysis in the DFT code", "known_error": "LAPW is used since a first analysis by PAW showed a very flat density between the atoms. There a small change of the density can create, remove or multiply the electrons outside the atoms, and the DFT code warns that even a small error or strain can change an atom's charge by over 1 e. We give no figure for LAPW's own error, and these values are for one functional, one volume and one k-mesh, and for its default basis. A larger basis can still change or remove a faint maximum."}, "notes": ["Sites are numbered by element in the order of the structure's list, and are given only where an element's atoms differ by 0.05 e or more.", "A Bader charge is not an oxidation state: in a salt it's usually smaller, and in an alloy it also counts how the atoms share the space.", "Our own script averages the atoms' charges, and gives any maximum of the density on a bond between two like atoms of a non-metal or metalloid to those atoms.", "Electrons between the atoms, as in an electride, count as an atom's unless the density has a maximum there."], "values": {"mean_charges_e": {"Mg": 0.55, "B": -1.1}, "charges_of_unlike_sites_e": {"Mg1": 1.07, "Mg2": 0.03}, "mean_basin_volumes_Å3": {"Mg": 16.6, "B": 14.1}}, "structure": {"cell": {"a": 3.145, "c": 33.214}, "sites": [["Mg", "6c", 0, 0, 0.0494], ["Mg", "6c", 0, 0, 0.2054], ["B", "6c", 0, 0, 0.3329]], "relaxed_in": "r²SCAN", "starting_structure": "a calculated one from the Alexandria database"}, "ground_state": {"method": "r²SCAN", "program": "dft", "energy_above_hull_meV_per_atom": 20, "magnetic_order": "none"}, "notes_on_the_results": {"notes": ["LAPW finds no maxima of the density that belong to no atom, but a small change of the density could create some.", "A run by PAW on the same build, with a cutoff of 700 eV, has no electrons outside the atoms, and the same charges within 0.01 e."]}, "run_times": {"this_property": ["r²SCAN single point with Bader charges (6 atoms, 1,024 k-points): 13 s on 4 vCPUs (AMD EPYC).", "r²SCAN all-electron LAPW single point with Bader charges (6 atoms, 1,024 k-points): 74 s on 4 vCPUs (Intel Xeon).", "r²SCAN single point with Bader charges (6 atoms, 1,024 k-points, 700 eV cutoff): 12 s on 4 vCPUs (Intel Xeon).", "Together these used 6.6 vCPU-minutes."]}}